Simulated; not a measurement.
{"formula": "Hf3N4", "space_group": "I-43d", "property": "Seebeck coefficient against doping and temperature", "of": {"carriers": "holes"}, "method": {"name": "Boltzmann equation at a constant relaxation time, on r²SCAN's bands with spin–orbit coupling", "program": "The DFT code and BoltzTraP2 26.3.1"}, "notes": ["BoltzTraP2 interpolated the bands from 42 k-points that symmetry leaves distinct, and misses further points near the edges by about 1 meV.", "Each mass is that of one parabolic band with as many holes and the same conductivity or Seebeck coefficient.", "While one sign of carrier conducts, the coefficient depends on how the relaxation time changes with energy, and not on its length. The second set of values has scattering in proportion to the density of states, which in doped crystals missed measurements by more, nearly always falling short, and sometimes had the wrong sign.", "Doping only moves the Fermi level in the static crystal's bands, which is crude at 10²¹ per cm³. Phonon drag and polarons are left out, and whether the crystal can be so doped or so heated isn't calculated.", "The remaining notes are on the crystal's structure and ground state.", "The measured crystal that matches it was made under high pressure, and may be only metastable at normal pressure.", "A real form can lie above another if it is made at high pressure or temperature. DFT can also misrank two forms, as r²SCAN puts rutile above anatase, and hcp Co above bcc.", "The gap in r²SCAN is typically 20 to 30% too narrow, by our tests.", "With spin–orbit coupling a gap in r²SCAN is usually too narrow, so it needn't be nearer the real one than the gap without."], "caution": "Some of these results are doubtful; see the notes after them.", "values": {"net_doping_per_cm3": [1e+18, 1e+19, 1e+20, 1e+21], "seebeck_coefficient_microvolt_per_K": {"300 K": [514, 318, 139, 48], "600 K": [611, 414, 225, 93], "900 K": [672, 480, 288, 133]}, "seebeck_coefficient_with_scattering_by_density_of_states_microvolt_per_K": {"300 K": [461, 267, 96, 17], "600 K": [550, 353, 165, 40], "900 K": [590, 407, 215, 65]}, "conductivity_over_relaxation_time_1e18_per_ohm_m_s": {"300 K": [0.035, 0.35, 3.4, 27], "600 K": [0.032, 0.32, 3.1, 27], "900 K": [0.03, 0.29, 2.9, 26]}, "undoped_seebeck_coefficient_microvolt_per_K": {"600 K": -380, "900 K": -266}, "undoped_seebeck_coefficient_with_scattering_by_density_of_states_microvolt_per_K": {"600 K": -773, "900 K": -557}, "undoped_conductivity_over_relaxation_time_1e18_per_ohm_m_s": {"600 K": 3.3e-05, "900 K": 0.0035}, "undoped_carriers_of_each_sign_per_cm3": {"600 K": 350000000000000.0, "900 K": 3.9e+16}, "fermi_level_below_the_valence_band_top_eV": {"300 K": [-0.09, -0.03, 0.05, 0.26], "600 K": [-0.24, -0.12, 0.02, 0.24], "900 K": [-0.41, -0.23, -0.04, 0.22]}, "conductivity_mass_in_electron_masses": {"300 K": [0.8, 0.8, 0.84, 1.1], "600 K": [0.88, 0.88, 0.91, 1.1], "900 K": [0.95, 0.96, 0.97, 1.1]}, "seebeck_mass_in_electron_masses": {"300 K": [1.2, 1.2, 1.2, 1.6], "600 K": [1.2, 1.2, 1.3, 1.6], "900 K": [1.4, 1.4, 1.4, 1.7]}, "highest_power_factor_over_relaxation_time_1e10_W_per_m_K2_s": {"300 K": 6.5, "600 K": 23, "900 K": 46}, "doping_at_that_power_factor_per_cm3": {"300 K": 1e+20, "600 K": 1e+21, "900 K": 1e+21}, "seebeck_coefficient_at_that_power_factor_microvolt_per_K": {"300 K": 139, "600 K": 93, "900 K": 133}, "with_a_coefficient_of_at_least_100_microvolt_per_K": {"highest_power_factor_over_relaxation_time_1e10_W_per_m_K2_s": {"600 K": 22}, "doping_at_that_power_factor_per_cm3": {"600 K": 8e+20}, "seebeck_coefficient_at_that_power_factor_microvolt_per_K": {"600 K": 101}}, "gap_of_these_bands_eV": 1.25}, "structure": {"cell": {"a": 6.708}, "sites": [["Hf", "12a", 0.375, 0, 0.25], ["N", "16c", 0.0649, 0.0649, 0.0649]], "relaxed_in": "r²SCAN", "starting_structure": "a measured one from the Crystallography Open Database"}, "ground_state": {"method": "r²SCAN", "program": "dft", "energy_above_hull_meV_per_atom": 87, "magnetic_order": "none"}, "notes_on_the_results": {"notes": ["The bands have a gap of 1.25 eV, against a gap of 1.36 eV without spin–orbit coupling.", "Within 0.3 eV of their top, the valence bands have maxima at Γ (one valley, shared by 2 bands) and at Γ (one valley, 0.24 eV lower).", "At 900 K and light doping, the undoped crystal's own electrons and holes shrink the second set's values, which then hang on the gap.", "The undoped values hang on the gap, and the coefficient above all on the assumption that electrons and holes have the same relaxation time. At 600 and 900 K they hold only for a perfect crystal, since a real one's defects can outnumber so few carriers. At 600 K the coefficient can be tens of μV/K off, since the sums count no state over 18 kT from the Fermi level. At 300 K the gap is too wide for the sums to give them.", "The highest power factor is sought among the dopings of 10¹⁷ to 10²¹ per cm³ that give the coefficient the carriers' own sign, and leave the Fermi level within 0.5 eV of the gap. At 600 and 900 K it is still rising at one of those limits. At 600 K its coefficient is under 100 μV/K in size, so the carriers' own conduction of heat would leave a poor thermoelectric.", "The remaining notes are on the crystal's structure and ground state.", "The crystal lies 87 meV per atom above another structure of this formula, one from OQMD in space group C2/m."], "on_the_method": {"known_error": "In our only tests with gaps over 1 eV in r²SCAN, on three oxides and TiCoSb, whose gaps reach 2.2 eV, it fell short of all 14 measured coefficients, typically by a third."}}, "run_times": {"this_property": ["r²SCAN+SOC single point with band energies, 2 runs (14 atoms, 4×4×4 k-mesh): 16 s (bands at 20 k-points) and 19 s (bands at 31 k-points) on 16 vCPUs (AMD EPYC).", "r²SCAN+SOC single point with band energies (14 atoms, 4×4×4 k-mesh, bands at 11 k-points): 31 s on 4 vCPUs (AMD EPYC).", "BoltzTraP2, band interpolation and Boltzmann transport (14 atoms, 18 bands, 42 irreducible k-points): 6 s on 4 vCPUs (Intel Xeon).", "BoltzTraP2, band interpolation and search for valleys (14 atoms, 18 bands, 42 irreducible k-points): 3 s on 4 vCPUs (Intel Xeon).", "Together these used 12 vCPU-minutes."]}}